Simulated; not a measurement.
{"formula": "BaThTe4", "space_group": "C2/m", "property": "electric field gradients and quadrupole couplings", "method": {"name": "r²SCAN+rVV10", "program": "dft", "known_error": "In our tests on 74 crystals, 83 quadrupole couplings of various elements lay typically 10% from the measured ones, and within 25% four times in five, though small ones can be far off."}, "notes": ["The gradients are for atoms at rest. Vzz is the tensor's principal value of largest size. A coupling is the size of eQVzz/h, for the isotope's tabulated quadrupole moment Q (Stone, IAEA, INDC(NDS)-0833, 2021). A site's number counts its element's sites in the structure's order.", "Spin–orbit coupling is left out, which can move the gradients at and beside Th and Te. In our tests it moved some heavy elements' by next to nothing, and Bi's in Bi₂Se₃ by over half.", "We haven't compared a gradient at Th with measurement, so the known error doesn't cover it.", "The remaining notes are on the crystal's structure and ground state.", "A real form can lie above another if it is made at high pressure or temperature. DFT can also misrank two forms, as r²SCAN puts rutile above anatase, and hcp Co above bcc."], "caution": "Some of these results are doubtful; see the notes after them.", "values": {"sites": {"Ba": {"Vzz_1e21_V_per_m2": 2.79, "asymmetry": 0.62, "Vzz_axis": "at 80° to its shortest bond (to Te)", "isotope": "137Ba", "quadrupole_coupling_size_MHz": 15.9, "highest_NQR_line_MHz": 8.46}, "Th": {"Vzz_1e21_V_per_m2": 9.98, "asymmetry": 0.97, "isotope": "229Th", "quadrupole_coupling_size_MHz": 751, "highest_NQR_line_MHz": 200}, "Te1": {"Vzz_1e21_V_per_m2": 66.4, "asymmetry": 0.36}, "Te2": {"Vzz_1e21_V_per_m2": -8.17, "asymmetry": 0.4}, "Te3": {"Vzz_1e21_V_per_m2": 35.6, "asymmetry": 0.18}}}, "structure": {"cell": {"a": 16.142, "b": 6.482, "c": 10.417, "beta": 128.94}, "sites": [["Ba", "4i", 0.0983, 0, 0.3035], ["Th", "4i", 0.3584, 0, 0.2199], ["Te", "4i", 0.1014, 0, 0.6523], ["Te", "4i", 0.3872, 0, 0.5552], ["Te", "8j", 0.1417, 0.2505, 0.0458]], "relaxed_in": "r²SCAN+rVV10", "starting_structure": "a calculated one from the Materials Project"}, "ground_state": {"method": "r²SCAN+rVV10", "program": "dft", "energy_above_hull_meV_per_atom": 9, "magnetic_order": "none"}, "notes_on_the_results": {"notes": ["At Th, Te1, Te2 and Te3, a coarser mesh of k-points may change the gradient by up to a quarter, or by 0.04 × 10²¹ V/m² where it is small.", "Where the asymmetry is near 1, Vzz's sign and axis say little.", "The remaining notes are on the crystal's structure and ground state.", "The crystal lies 9 meV per atom above another structure of this formula, one from our own calculations in space group P2_1."]}, "run_times": {"this_property": ["r²SCAN+rVV10 single point with electric field gradients, 2 runs (12 atoms): 24 s (240 k-points) and 49 s (450 k-points) on 16 vCPUs (AMD EPYC)."]}}